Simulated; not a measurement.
{"formula": "Mg8Ir2Bi", "space_group": "Cm", "property": "Mössbauer parameters", "of": {"nucleus": "193Ir"}, "method": {"name": "r²SCAN", "program": "dft", "known_error": "These runs use's own PAW data, which differ from the ground state's."}, "notes": ["Spin–orbit coupling is left out, which can move the gradients at and beside Ir and Bi. In our tests it moved some heavy elements' by next to nothing, and Bi's in Bi₂Se₃ by over half.", "Where the asymmetry is near 1, the signs and Vzz's axis say little."], "values": {"sites": {"Ir": {"isomer_shift_mm_per_s": 0.71, "quadrupole_splitting_mm_per_s": 1.03, "Vzz_1e21_V_per_m2": 5.92, "asymmetry": 0.9, "Vzz_axis": "at 67° to its shortest bond (to Mg)"}}}, "structure": {"cell": {"a": 8.054, "b": 14.192, "c": 4.568, "beta": 123.46}, "sites": [["Mg", "2a", 0, 0, 0], ["Mg", "2a", 0.2637, 0, 0.7198], ["Mg", "4b", 0.0843, 0.3708, 0.6167], ["Mg", "4b", 0.381, 0.2081, 0.9224], ["Mg", "4b", 0.4484, 0.3301, 0.4886], ["Ir", "4b", 0.189, 0.1658, 0.2359], ["Bi", "2a", 0.6887, 0, 0.2188]], "relaxed_in": "r²SCAN", "starting_structure": "a calculated one from the Alexandria database"}, "ground_state": {"method": "r²SCAN", "program": "dft", "energy_above_hull_meV_per_atom": 106, "magnetic_order": "none"}, "notes_on_the_results": {"notes": ["The parameters are for atoms at rest. Velocities are for the γ ray of 73 keV. The splitting has the sign of eQVzz, for the ground level's tabulated quadrupole moment Q of +751 mb (Stone, IAEA, INDC(NDS)-0833, 2021).", "By Löwdin's projections in the DFT code, Ir's d orbitals hold 8.83 electrons, and dxy + dx²−y² − (dxz + dyz)/2 − dz² is −0.02, with z along the axis of Vzz. These counts move charge from anions to cations, so they compare only between sites with like neighbours, and to about 0.03 electron. A positive imbalance makes Vzz more positive, but uneven p orbitals, which aren't counted, often outweigh it.", "The isomer shift is against Ir metal, from the density at the nucleus by a straight line that is fitted to the measured shifts of 7 sites. So few sites make the known error itself unsure, and five of them are complex ions, which we calculated in salts of our own choice."]}, "run_times": {"this_property": ["r²SCAN single point with electric field gradients (11 atoms, 960 k-points): 4.2 min on 4 vCPUs (Intel Xeon).", "r²SCAN single point with electric field gradients on a coarser k-mesh as a check (11 atoms, 432 k-points): 1.8 min on 4 vCPUs (Intel Xeon).", "r²SCAN single point (11 atoms, 432 k-points): 18 s on 16 vCPUs (AMD EPYC).", "Together these used 29 vCPU-minutes."]}}